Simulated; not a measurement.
{"formula": "Cu2P2O7", "space_group": "C2/c", "property": "shifts of the vibrations at Γ with pressure", "method": {"name": "harmonic modes at Γ, from force constants by displacements in r²SCAN, in cells with 2% less and more volume, with the shape and atoms relaxed, in the same magnetic order", "program": "The DFT code, with our own scripts for the modes and their slopes", "known_error": "We haven't tested a magnet's slopes against measurement, but in 14 insulators without moments, half of 62 measured slopes, all under 10 cm⁻¹ per GPa, were met within 0.4."}, "notes": ["A Grüneisen parameter is −d ln ν/d ln V, and a slope is that times the frequency over the bulk modulus, both at zero pressure and 0 K.", "In our tests, two codes' Grüneisen parameters differed by up to 0.15 for lines above 170 cm⁻¹, and mostly by up to 0.4 for those from 90 to 150, and none under 90 was compared. For a line near 90 cm⁻¹ that pressure softens fast, they were −5.9 and −4.4.", "Polar modes are taken at their transverse frequencies.", "The cell's angles change too, so the axes' changes needn't add up to the volume's.", "The remaining notes are on the crystal's structure and ground state.", "r²SCAN can choose the wrong magnetic order, or give one to a crystal that really has none."], "caution": "Some of these results are doubtful; see the notes after them.", "values": {"highest_mode_slope_cm-1_per_GPa": 1.9, "highest_mode_gruneisen_parameter": 0.11, "least_gruneisen_parameter_of_modes_from_50_cm-1": null, "modes": [{"frequency_cm-1": 73, "symmetry": "Ag", "allowed_in": "Raman", "gruneisen_parameter": null, "slope_cm-1_per_GPa": null, "kinetic_energy_and_motion": "O 57%, Cu 33%"}, {"frequency_cm-1": 89, "symmetry": "Au", "allowed_in": "infrared", "gruneisen_parameter": null, "slope_cm-1_per_GPa": null, "kinetic_energy_and_motion": "O 73%, Cu 21%; bends P₂O₇ groups"}, {"frequency_cm-1": 102, "symmetry": "Bu", "allowed_in": "infrared", "gruneisen_parameter": -0.8, "slope_cm-1_per_GPa": -1.2, "kinetic_energy_and_motion": "O 61%, Cu 30%"}, {"frequency_cm-1": 107, "symmetry": "Au", "allowed_in": "infrared", "gruneisen_parameter": 0.5, "slope_cm-1_per_GPa": 0.7, "kinetic_energy_and_motion": "Cu 76%, O 23%"}, {"frequency_cm-1": 109, "symmetry": "Bg", "allowed_in": "Raman", "gruneisen_parameter": -0.4, "slope_cm-1_per_GPa": -0.6, "kinetic_energy_and_motion": "O 42%, Cu 40%, P 19%"}, {"frequency_cm-1": 111, "symmetry": "Ag", "allowed_in": "Raman", "gruneisen_parameter": 0.1, "slope_cm-1_per_GPa": 0.2, "kinetic_energy_and_motion": "O 81%"}, {"frequency_cm-1": 123, "symmetry": "Bg", "allowed_in": "Raman", "gruneisen_parameter": -0.1, "slope_cm-1_per_GPa": -0.3, "kinetic_energy_and_motion": "Cu 58%, O 33%"}, {"frequency_cm-1": 133, "symmetry": "Bg", "allowed_in": "Raman", "gruneisen_parameter": 0.2, "slope_cm-1_per_GPa": 0.4, "kinetic_energy_and_motion": "O 77%; bends P₂O₇ groups"}, {"frequency_cm-1": 139, "symmetry": "Ag", "allowed_in": "Raman", "gruneisen_parameter": -0.4, "slope_cm-1_per_GPa": -0.8, "kinetic_energy_and_motion": "Cu 64%, O 33%"}, {"frequency_cm-1": 157, "symmetry": "Bg", "allowed_in": "Raman", "gruneisen_parameter": 0.3, "slope_cm-1_per_GPa": 0.7, "kinetic_energy_and_motion": "Cu 62%, O 29%"}, {"frequency_cm-1": 159, "symmetry": "Bu", "allowed_in": "infrared", "gruneisen_parameter": -0.9, "slope_cm-1_per_GPa": -2.1, "kinetic_energy_and_motion": "O 54%, Cu 42%"}, {"frequency_cm-1": 165, "symmetry": "Bu", "allowed_in": "infrared", "gruneisen_parameter": -0.9, "slope_cm-1_per_GPa": -2.1, "kinetic_energy_and_motion": "Cu 56%, O 35%"}, {"frequency_cm-1": 195, "symmetry": "Ag", "allowed_in": "Raman", "gruneisen_parameter": 1.08, "slope_cm-1_per_GPa": 3.1, "kinetic_energy_and_motion": "Cu 63%, O 28%"}, {"frequency_cm-1": 206, "symmetry": "Au", "allowed_in": "infrared", "gruneisen_parameter": -0.72, "slope_cm-1_per_GPa": -2.2, "kinetic_energy_and_motion": "O 78%, Cu 20%; bends P₂O₇ groups"}, {"frequency_cm-1": 211, "symmetry": "Ag", "allowed_in": "Raman", "gruneisen_parameter": 0.05, "slope_cm-1_per_GPa": 0.2, "kinetic_energy_and_motion": "Cu 63%, O 25%"}, {"frequency_cm-1": 211, "symmetry": "Au", "allowed_in": "infrared", "gruneisen_parameter": 0.3, "slope_cm-1_per_GPa": 0.9, "kinetic_energy_and_motion": "O 51%, Cu 41%"}, {"frequency_cm-1": 219, "symmetry": "Bg", "allowed_in": "Raman", "gruneisen_parameter": -0.74, "slope_cm-1_per_GPa": -2.4, "kinetic_energy_and_motion": "O 89%; turns P₂O₇ groups"}, {"frequency_cm-1": 263, "symmetry": "Au", "allowed_in": "infrared", "gruneisen_parameter": 0.32, "slope_cm-1_per_GPa": 1.2, "kinetic_energy_and_motion": "Cu 52%, O 37%"}, {"frequency_cm-1": 265, "symmetry": "Bg", "allowed_in": "Raman", "gruneisen_parameter": 0.52, "slope_cm-1_per_GPa": 2.0, "kinetic_energy_and_motion": "Cu 88%"}, {"frequency_cm-1": 276, "symmetry": "Bu", "allowed_in": "infrared", "gruneisen_parameter": -0.1, "slope_cm-1_per_GPa": -0.4, "kinetic_energy_and_motion": "O 73%, Cu 23%; turns P₂O₇ groups"}, {"frequency_cm-1": 295, "symmetry": "Bg", "allowed_in": "Raman", "gruneisen_parameter": -0.14, "slope_cm-1_per_GPa": -0.6, "kinetic_energy_and_motion": "O 63%, P 30%; shifts P₂O₇ groups"}, {"frequency_cm-1": 297, "symmetry": "Ag", "allowed_in": "Raman", "gruneisen_parameter": 1.15, "slope_cm-1_per_GPa": 5.0, "kinetic_energy_and_motion": "O 73%, Cu 17%"}, {"frequency_cm-1": 315, "symmetry": "Bu", "allowed_in": "infrared", "gruneisen_parameter": 0.45, "slope_cm-1_per_GPa": 2.1, "kinetic_energy_and_motion": "O 50%, Cu 42%"}, {"frequency_cm-1": 323, "symmetry": "Ag", "allowed_in": "Raman", "gruneisen_parameter": 0.66, "slope_cm-1_per_GPa": 3.1, "kinetic_energy_and_motion": "O 73%, Cu 24%"}, {"frequency_cm-1": 341, "symmetry": "Au", "allowed_in": "infrared", "gruneisen_parameter": 0.44, "slope_cm-1_per_GPa": 2.2, "kinetic_energy_and_motion": "O 88%; bends P₂O₇ groups"}, {"frequency_cm-1": 341, "symmetry": "Bg", "allowed_in": "Raman", "gruneisen_parameter": 0.83, "slope_cm-1_per_GPa": 4.1, "kinetic_energy_and_motion": "O 86%; bends P₂O₇ groups"}, {"frequency_cm-1": 350, "symmetry": "Bu", "allowed_in": "infrared", "gruneisen_parameter": 0.65, "slope_cm-1_per_GPa": 3.3, "kinetic_energy_and_motion": "O 72%, P 27%; bends P₂O₇ groups"}, {"frequency_cm-1": 351, "symmetry": "Ag", "allowed_in": "Raman", "gruneisen_parameter": 0.09, "slope_cm-1_per_GPa": 0.5, "kinetic_energy_and_motion": "O 83%; bends P₂O₇ groups"}, {"frequency_cm-1": 378, "symmetry": "Au", "allowed_in": "infrared", "gruneisen_parameter": 0.6, "slope_cm-1_per_GPa": 3.3, "kinetic_energy_and_motion": "O 68%, P 18%; bends P₂O₇ groups"}, {"frequency_cm-1": 378, "symmetry": "Bg", "allowed_in": "Raman", "gruneisen_parameter": 0.36, "slope_cm-1_per_GPa": 2.0, "kinetic_energy_and_motion": "O 95%; bends P₂O₇ groups"}, {"frequency_cm-1": 389, "symmetry": "Bu", "allowed_in": "infrared", "gruneisen_parameter": 0.42, "slope_cm-1_per_GPa": 2.4, "kinetic_energy_and_motion": "O 91%; bends P₂O₇ groups"}, {"frequency_cm-1": 411, "symmetry": "Bu", "allowed_in": "infrared", "gruneisen_parameter": 0.98, "slope_cm-1_per_GPa": 5.9, "kinetic_energy_and_motion": "O 86%; turns P₂O₇ groups"}, {"frequency_cm-1": 412, "symmetry": "Bg", "allowed_in": "Raman", "gruneisen_parameter": 1.0, "slope_cm-1_per_GPa": 6.0, "kinetic_energy_and_motion": "O 61%, Cu 27%; turns P₂O₇ groups"}, {"frequency_cm-1": 416, "symmetry": "Ag", "allowed_in": "Raman", "gruneisen_parameter": 0.21, "slope_cm-1_per_GPa": 1.3, "kinetic_energy_and_motion": "O 76%"}, {"frequency_cm-1": 418, "symmetry": "Au", "allowed_in": "infrared", "gruneisen_parameter": 0.19, "slope_cm-1_per_GPa": 1.1, "kinetic_energy_and_motion": "O 67%, Cu 25%; stretches Cu–O"}, {"frequency_cm-1": 473, "symmetry": "Ag", "allowed_in": "Raman", "gruneisen_parameter": -0.4, "slope_cm-1_per_GPa": -2.7, "kinetic_energy_and_motion": "O 93%; bends P₂O₇ groups"}, {"frequency_cm-1": 477, "symmetry": "Au", "allowed_in": "infrared", "gruneisen_parameter": -0.35, "slope_cm-1_per_GPa": -2.5, "kinetic_energy_and_motion": "O 92%; bends P₂O₇ groups"}, {"frequency_cm-1": 507, "symmetry": "Au", "allowed_in": "infrared", "gruneisen_parameter": 0.19, "slope_cm-1_per_GPa": 1.4, "kinetic_energy_and_motion": "O 69%, P 29%; bends P₂O₇ groups"}, {"frequency_cm-1": 509, "symmetry": "Bu", "allowed_in": "infrared", "gruneisen_parameter": 0.0, "slope_cm-1_per_GPa": 0.0, "kinetic_energy_and_motion": "O 60%, P 33%; bends P₂O₇ groups"}, {"frequency_cm-1": 526, "symmetry": "Ag", "allowed_in": "Raman", "gruneisen_parameter": 0.19, "slope_cm-1_per_GPa": 1.5, "kinetic_energy_and_motion": "O 59%, P 37%; bends P₂O₇ groups"}, {"frequency_cm-1": 533, "symmetry": "Bg", "allowed_in": "Raman", "gruneisen_parameter": 0.16, "slope_cm-1_per_GPa": 1.3, "kinetic_energy_and_motion": "O 62%, P 35%; bends P₂O₇ groups"}, {"frequency_cm-1": 536, "symmetry": "Bu", "allowed_in": "infrared", "gruneisen_parameter": 0.1, "slope_cm-1_per_GPa": 0.8, "kinetic_energy_and_motion": "O 65%, P 32%; bends P₂O₇ groups"}, {"frequency_cm-1": 554, "symmetry": "Bg", "allowed_in": "Raman", "gruneisen_parameter": 0.07, "slope_cm-1_per_GPa": 0.6, "kinetic_energy_and_motion": "O 71%, P 27%; bends P₂O₇ groups"}, {"frequency_cm-1": 580, "symmetry": "Bg", "allowed_in": "Raman", "gruneisen_parameter": 0.2, "slope_cm-1_per_GPa": 1.7, "kinetic_energy_and_motion": "O 81%, P 18%; bends P₂O₇ groups"}, {"frequency_cm-1": 602, "symmetry": "Au", "allowed_in": "infrared", "gruneisen_parameter": 0.05, "slope_cm-1_per_GPa": 0.4, "kinetic_energy_and_motion": "O 81%, P 19%; bends P₂O₇ groups"}, {"frequency_cm-1": 602, "symmetry": "Ag", "allowed_in": "Raman", "gruneisen_parameter": 0.01, "slope_cm-1_per_GPa": 0.1, "kinetic_energy_and_motion": "O 76%, P 21%; bends P₂O₇ groups"}, {"frequency_cm-1": 615, "symmetry": "Bu", "allowed_in": "infrared", "gruneisen_parameter": 0.17, "slope_cm-1_per_GPa": 1.5, "kinetic_energy_and_motion": "O 79%; bends P₂O₇ groups"}, {"frequency_cm-1": 715, "symmetry": "Ag", "allowed_in": "Raman", "gruneisen_parameter": 0.26, "slope_cm-1_per_GPa": 2.7, "kinetic_energy_and_motion": "P 62%, O 38%; stretches P–O symmetrically"}, {"frequency_cm-1": 721, "symmetry": "Au", "allowed_in": "infrared", "gruneisen_parameter": 0.26, "slope_cm-1_per_GPa": 2.7, "kinetic_energy_and_motion": "P 61%, O 38%; stretches P–O symmetrically"}, {"frequency_cm-1": 922, "symmetry": "Bu", "allowed_in": "infrared", "gruneisen_parameter": 0.73, "slope_cm-1_per_GPa": 9.8, "kinetic_energy_and_motion": "O 80%, P 20%; stretches P–O"}, {"frequency_cm-1": 953, "symmetry": "Bg", "allowed_in": "Raman", "gruneisen_parameter": 0.78, "slope_cm-1_per_GPa": 10.9, "kinetic_energy_and_motion": "O 84%, P 15%; stretches P–O"}, {"frequency_cm-1": 975, "symmetry": "Au", "allowed_in": "infrared", "gruneisen_parameter": 0.65, "slope_cm-1_per_GPa": 9.2, "kinetic_energy_and_motion": "O 65%, P 35%; stretches P–O"}, {"frequency_cm-1": 1017, "symmetry": "Ag", "allowed_in": "Raman", "gruneisen_parameter": 0.65, "slope_cm-1_per_GPa": 9.7, "kinetic_energy_and_motion": "O 66%, P 34%; stretches P–O antisymmetrically"}, {"frequency_cm-1": 1022, "symmetry": "Bu", "allowed_in": "infrared", "gruneisen_parameter": 0.72, "slope_cm-1_per_GPa": 10.7, "kinetic_energy_and_motion": "O 66%, P 34%; stretches P–O antisymmetrically"}, {"frequency_cm-1": 1060, "symmetry": "Au", "allowed_in": "infrared", "gruneisen_parameter": 0.28, "slope_cm-1_per_GPa": 4.4, "kinetic_energy_and_motion": "O 71%, P 29%; stretches P–O"}, {"frequency_cm-1": 1061, "symmetry": "Bu", "allowed_in": "infrared", "gruneisen_parameter": 0.83, "slope_cm-1_per_GPa": 12.8, "kinetic_energy_and_motion": "O 93%; stretches P–O antisymmetrically"}, {"frequency_cm-1": 1064, "symmetry": "Bg", "allowed_in": "Raman", "gruneisen_parameter": 0.98, "slope_cm-1_per_GPa": 15.2, "kinetic_energy_and_motion": "O 97%; stretches P–O antisymmetrically"}, {"frequency_cm-1": 1068, "symmetry": "Ag", "allowed_in": "Raman", "gruneisen_parameter": 0.34, "slope_cm-1_per_GPa": 5.2, "kinetic_energy_and_motion": "O 75%, P 25%; stretches P–O"}, {"frequency_cm-1": 1127, "symmetry": "Bg", "allowed_in": "Raman", "gruneisen_parameter": 0.33, "slope_cm-1_per_GPa": 5.5, "kinetic_energy_and_motion": "O 59%, P 41%; stretches P–O antisymmetrically"}, {"frequency_cm-1": 1145, "symmetry": "Ag", "allowed_in": "Raman", "gruneisen_parameter": -0.13, "slope_cm-1_per_GPa": -2.2, "kinetic_energy_and_motion": "O 65%, P 35%; stretches P–O antisymmetrically"}, {"frequency_cm-1": 1160, "symmetry": "Au", "allowed_in": "infrared", "gruneisen_parameter": -0.2, "slope_cm-1_per_GPa": -3.4, "kinetic_energy_and_motion": "O 64%, P 36%; stretches P–O antisymmetrically"}, {"frequency_cm-1": 1165, "symmetry": "Bu", "allowed_in": "infrared", "gruneisen_parameter": -0.16, "slope_cm-1_per_GPa": -2.8, "kinetic_energy_and_motion": "O 61%, P 39%; stretches P–O antisymmetrically"}, {"frequency_cm-1": 1190, "symmetry": "Bg", "allowed_in": "Raman", "gruneisen_parameter": 0.11, "slope_cm-1_per_GPa": 1.9, "kinetic_energy_and_motion": "O 62%, P 38%; stretches P–O antisymmetrically"}], "bulk_modulus_GPa": 69, "percent_change_of_axes_for_1_percent_of_volume": {"a": 0.66, "b": 0.09, "c": 0.47}}, "structure": {"cell": {"a": 7.034, "b": 8.111, "c": 9.225, "beta": 110.72}, "sites": [["Cu", "8f", 0.0244, 0.1867, 0.4915], ["P", "8f", 0.1925, 0.4887, 0.7067], ["O", "4e", 0, 0.5599, 0.25], ["O", "8f", 0.1277, 0.0009, 0.137], ["O", "8f", 0.164, 0.3509, 0.121], ["O", "8f", 0.2229, 0.3432, 0.6134]], "relaxed_in": "r²SCAN", "starting_structure": "a measured one from the Crystallography Open Database"}, "ground_state": {"method": "r²SCAN", "program": "dft", "energy_above_hull_meV_per_atom": 0, "magnetic_order": "antiferromagnetic"}, "notes_on_the_results": {"notes": ["The lines at 73 and 89 cm⁻¹ move too unevenly on the two sides to have a single slope. Squeezing and stretching give Grüneisen parameters of −0.52 and −3.73 at 73 cm⁻¹; 2.46 and −2.59 at 89 cm⁻¹. Any other figure for such a line is the mean of the two sides', and counts as no value.", "A separate calculation of its harmonic spectrum, by frozen waves, found no imaginary mode at its own wavevectors.", "The remaining notes are on the crystal's structure and ground state.", "Without a U, the gap in r²SCAN of a compound with moments on an open d shell can be several times too narrow."]}, "run_times": {"this_property": ["r²SCAN relaxation in a fixed cell, 7 runs (44 atoms, 80 k-points, spin-polarised): from 63 s (5 steps) to 1.7 min (7 steps) on 16 vCPUs (AMD EPYC), summing to 10 min.", "r²SCAN finite-difference Γ-point phonons with their ground state, 3 runs (44 atoms, 30 k-points, spin-polarised): 18 to 25 min each on 16 vCPUs (Intel Xeon), summing to 66 min.", "Together these used 20 vCPU-hours."]}}